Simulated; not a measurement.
{"formula": "BaAgAuGeSe4", "space_group": "C2", "property": "second-order optical susceptibility", "method": {"name": "r²SCAN perturbation theory to third order, for the electrons at low frequency with the ions held, on the structure from r²SCAN+rVV10", "program": "The DFT code, with our own scripts for the figures over directions", "known_error": "The error of these figures isn't known, since our tests against measurement counted no such run."}, "notes": ["The response has local fields but no excitons, and keeps r²SCAN's own gap, which is about 0.4 eV on its k-mesh, though a mesh can miss the band edges.", "The values leave out spin–orbit coupling.", "The remaining notes are on the crystal's structure and ground state.", "r²SCAN+rVV10 puts Cu's and Ag's filled d levels too high, so such a compound's gap is typically 0.6 to 1.1 eV too narrow, and can close."], "caution": "Some of these results are doubtful; see the notes after them.", "structure": {"cell": {"a": 9.983, "b": 8.336, "c": 6.89, "beta": 131.18}, "sites": [["Ag", "2a", 0, 0, 0], ["Ba", "2b", 0, 0.6793, 0.5], ["Au", "2a", 0, 0.3456, 0], ["Ge", "2b", 0, 0.175, 0.5], ["Se", "4c", 0.1827, 0.3394, 0.8778], ["Se", "4c", 0.1869, 0.0111, 0.4899]], "relaxed_in": "r²SCAN+rVV10", "starting_structure": "a calculated one from the Open Quantum Materials Database"}, "values": {"powder_d_pm_per_V": null, "largest_d_with_pump_and_harmonic_polarised_alike_pm_per_V": null}, "ground_state": {"method": "r²SCAN+rVV10", "program": "dft", "energy_above_hull_meV_per_atom": 9, "magnetic_order": "none"}, "notes_on_the_results": {"notes": ["This run failed a check, so its figures are only in these notes, as calculated, and aren't given as values. In r²SCAN+rVV10 the least direct gap is only 0.37 eV, under our limit of 0.7 eV, below which a response of third order depends strongly on the gap, and may not be converged.", "d = χ⁽²⁾/2 in pm/V, with x along a, y along b and z normal to both: d₂₂ = +212, d₂₃ = +162, d₁₆ = +34.5, d₁₄ = −33.2, and symmetry gives the rest.", "Kurtz and Perry's root mean square over orientations, as for a powder, is 162 pm/V. With the pump and its harmonic polarised alike, d reaches 257 pm/V, at θ = 50° from z and φ = 102° from x.", "The electrons' refractive index at low frequency is 2.582 for light polarised along b; 2.716 at θ = 51° from z and φ = 0° from x; 2.886 at θ = 39° from z and φ = 180° from x (x lies along a, and z is normal to a and b). Miller's ratio, the powder's d over the cube of the mean susceptibility of 6.46, is 0.602 pm/V. The run bounds its own numerical error at 0.14 pm/V in an entry of d."]}, "run_times": {"this_property": ["r²SCAN DFPT Raman tensors and χ⁽²⁾ with their ground state (8 atoms, 4×4×4 k-mesh, 294-point k-mesh for the density and further k-points of its own for the field's response): 33 min on 16 vCPUs (Intel Xeon)."]}}